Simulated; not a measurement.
{"formula": "LaYPt4", "space_group": "F-43m", "property": "Bader charges", "method": {"name": "r²SCAN, with Bader's analysis of the density", "program": "our DFT code", "known_error": "In our tests on over 100 crystals, our DFT code's and VASP's mean charges of an element differed by 0.01 e in the median, and by about 0.3 e at most, in perchlorates, where our DFT code's match a calculation with all the electrons."}, "notes": ["A Bader charge is not an oxidation state: in a salt it's usually smaller, and in an alloy it also counts how the atoms share the space.", "Our own script averages the atoms' charges, and gives any maximum of the density on a bond between two like atoms of a non-metal or metalloid to those atoms.", "Electrons between the atoms, as in an electride, count as an atom's unless the density has a maximum there.", "The values leave out spin–orbit coupling."], "values": {"mean_charges_e": {"La": 1.51, "Y": 1.77, "Pt": -0.82}, "mean_basin_volumes_Å3": {"La": 19.5, "Y": 14.9, "Pt": 20.4}}, "structure": {"cell": {"a": 7.739}, "sites": [["La", "4a", 0, 0, 0], ["Y", "4c", 0.25, 0.25, 0.25], ["Pt", "16e", 0.6245, 0.6245, 0.6245]], "relaxed_in": "r²SCAN", "starting_structure": "a calculated one from the Alexandria database"}, "ground_state": {"method": "r²SCAN", "program": "our DFT code", "energy_above_hull_meV_per_atom": 41, "magnetic_order": "none"}, "run_times": {"this_property": ["Our DFT code, r²SCAN single point with Bader charges (6 atoms, 9×9×9 k-mesh): 13 s on 4 vCPUs (AMD EPYC)."]}}